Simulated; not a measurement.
{"formula": "TaPCl10", "space_group": "P-1", "property": "orbital make-up of the electronic states", "method": {"name": "r²SCAN+rVV10, with Löwdin's projections of the states", "program": "our DFT code", "known_error": "In our tests on 61 crystals, our DFT code and VASP agreed within 0.05 eV on a centre and 1 point on a share nine times in ten, but another choice of orbitals often changes a share by 10 to 60% of itself, and typically moves a centre by 0.1 eV, or by 0.3 for an early metal's d and 0.7 for a metal's p."}, "notes": ["Our DFT code projects the states on free atoms' orbitals, made orthogonal by Löwdin's method, and our own script averages over energy, so counts and shares are approximate.", "A shell's centre is the mean energy of the middle 80% of its filled states, over all its element's atoms, and its marks are the means around their 10% and 90% points. Its count includes its share of the bonds, so a formally empty shell has one too.", "Energies are from the valence-band top, and states are counted down to −17 eV. A shell may have gaps between its marks, so its centre is a mean and needn't be a level. Weight in a distant band can pull a mark far out, and the centre too.", "The shares of the highest filled and the lowest empty state are means over any states that are degenerate with them. Those within 0.3 eV can differ, since a flatter band nearby can outweigh that state.", "The rest of the states lies in shells that aren't named, such as most elements' outer s, or in no orbital, as between the atoms. Most metals' empty p shells aren't projected on, so their neighbours' counts and shares take in part of that weight.", "These states are calculated without spin–orbit coupling, which would split Ta 5d.", "The remaining notes are on the crystal's structure and ground state.", "In a crystal of molecules, the gap in r²SCAN+rVV10 was typically 35 to 45% narrower than by G₀W₀ in our tests."], "structure": {"cell": {"a": 6.781, "b": 7.129, "c": 13.305, "alpha": 89.87, "beta": 87.83, "gamma": 105.67}, "sites": [["Ta", "1a", 0, 0, 0], ["Ta", "1b", 0, 0, 0.5], ["P", "2i", 0.3731, 0.5914, 0.2397], ["Cl", "2i", 0.0886, 0.007, 0.3277], ["Cl", "2i", 0.1202, 0.2783, 0.8948], ["Cl", "2i", 0.1068, 0.5206, 0.3104], ["Cl", "2i", 0.1352, 0.8115, 0.8847], ["Cl", "2i", 0.2445, 0.3024, 0.5197], ["Cl", "2i", 0.2494, 0.8336, 0.5354], ["Cl", "2i", 0.3136, 0.0814, 0.0808], ["Cl", "2i", 0.3364, 0.5858, 0.0954], ["Cl", "2i", 0.476, 0.5946, 0.7236], ["Cl", "2i", 0.4732, 0.1503, 0.7204]], "relaxed_in": "r²SCAN+rVV10", "starting_structure": "a measured one from the Crystallography Open Database"}, "values": {"filled_shells": {"Ta 5d": {"electrons_per_atom": 3.2, "centre_eV": null, "lower_mark_eV": null, "upper_mark_eV": -2.1}, "P 3p": {"electrons_per_atom": 2.5, "centre_eV": null, "lower_mark_eV": null, "upper_mark_eV": -6.4}, "Cl 3p": {"electrons_per_atom": 5.3, "centre_eV": -2.23, "lower_mark_eV": -5.1, "upper_mark_eV": -0.3}}, "shares_within_0.3_eV_of_the_valence_band_top_percent": {"Cl 3p": 99}, "shares_within_0.3_eV_of_the_conduction_band_bottom_percent": {"Ta 5d": 39, "Cl 3p": 37, "P 3p": 1, "the rest": 23}, "shares_of_the_highest_filled_state_percent": {"Cl 3p": 100}, "shares_of_the_lowest_empty_state_percent": {"Cl 3p": 42, "Ta 5d": 25, "the rest": 32}}, "ground_state": {"method": "r²SCAN+rVV10", "program": "our DFT code", "energy_above_hull_meV_per_atom": 0, "magnetic_order": "none"}, "notes_on_the_results": {"notes": ["Part of Ta 5d lies far down, among the s bands, which pull its lower mark down to −12.1 eV, and can pull its centre too, which comes out at −3.58 eV, so neither is given as a value.", "Part of P 3p lies far down, among the s bands, which pull its lower mark down to −16.7 eV, and can pull its centre too, which comes out at −10.20 eV, so neither is given as a value."]}, "run_times": {"this_property": ["Our DFT code, r²SCAN+rVV10 single point with density of states (24 atoms, 48 k-points, 360-point k-mesh for the density of states): 1.7 min on 16 vCPUs (AMD EPYC)."]}}